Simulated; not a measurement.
{"formula": "SrCu2P4", "space_group": "Fddd", "property": "optical response and colour of a metal", "method": {"name": "r²SCAN", "program": "dft", "known_error": "In our tests on 21 metals, its reflectance near 633 nm missed the measured one by 4 percentage points in the median, but by 19 to 28 in copper, TiN and AuAl₂, and in an earlier test by 38 in VN."}, "notes": ["The spectrum is that of independent particles, without local fields or spin–orbit coupling. The free electrons' damping isn't calculated, but taken as 0.1 eV. The transitions between bands are smeared by 0.1 eV, and their lifetimes, which would smooth peaks and dips, are left out.", "A reflectance is a flat surface's at normal incidence, and the colour is that of its mirror reflection in daylight. They and ε are means over polarisations. The film is free-standing and has that mean ε, and the sunlight is AM1.5G. The sphere is far smaller than the wavelength, and a value for a range is a mean over photon energy.", "r²SCAN puts the filled d bands of Cu too high, so any transitions from them begin too low, in a true metal by some tenths of an eV.", "The lowest plasmon is taken as the first energy at which ε₁ rises through zero with an ε₂ under 2, or under 5 if that zero is sharp. The strongest peak of energy loss can lie far higher. Over 8 eV ε₁ often grazes zero, so the plasmon can be many eV wide, and another zero could have counted. Its energy hasn't been tested against measurement."], "structure": {"origin_choice": 2, "cell": {"a": 5.341, "b": 9.871, "c": 19.217}, "sites": [["Sr", "8a", 0.125, 0.125, 0.125], ["Cu", "16g", 0.125, 0.125, 0.5015], ["P", "32h", 0.0547, 0.3121, 0.5721]], "relaxed_in": "r²SCAN", "starting_structure": "a calculated one, made by putting other elements into a structure from the Materials Project or the Crystallography Open Database and relaxing it with the learned potential PET-OMat"}, "values": {"unscreened_plasma_energy_of_free_electrons_eV": 1.52, "least_unscreened_plasma_energy_over_polarisations_eV": 1.38, "polarisation_of_plasmon_and_onset": "along b", "lowest_plasmon_eV": 16.49, "interband_onset_eV": null, "reflectance_percent": {"450 nm": 42, "550 nm": 42, "633 nm": 39, "650 nm": 38}, "permittivity_at_633_nm": {"ε1": 16, "ε2": 7.5}, "interband_ε2": {"0.5 eV": 5.9, "0.75 eV": 6.4, "1 eV": 5.9, "1.25 eV": 5.9, "1.5 eV": 6.2, "2 eV": 8.0, "3 eV": 13, "5 eV": 8.8}, "colour_CIELAB": {"L*": 71, "a*": -3, "b*": 0, "C*": 3}, "sunlight_absorbed_by_an_opaque_piece_percent": 62, "daylight_through_a_10_nm_film_percent": 31, "width_of_hyperbolic_range_eV": 0.0, "absorption_of_a_small_sphere_in_water_um2_per_um3": {"400 to 700 nm": 8.2, "700 to 1350 nm": 2.9}, "mean_interband_ε2_from_800_to_2500_nm": 6.0}, "ground_state": {"method": "r²SCAN", "program": "dft", "energy_above_hull_meV_per_atom": 0, "magnetic_order": "none"}, "notes_on_the_results": {"notes": ["The free electrons' plasma energy is 1.52 eV (1.4 along a, 1.7 along b and 1.5 along c). The plasmon is given for light polarised along b, where the crystal conducts best. That polarisation's ε₁ first rises through zero at 0.51 eV, but with an ε₂ of 7.4 that is too damped to count as a plasmon. The lowest zero that is sharp, or has little loss, is the plasmon at 16.49 eV.", "Up to 8 eV, the mean ε₂ of the transitions between bands has a local peak of 15 at 2.5 eV. For light polarised along b, the ε₂ of the transitions between bands is already over 1 at 0.3 eV, the lowest energy that is looked at, so no onset is given. A clear window, in which it stays under 1 just above the plasmon, is looked for only where the plasmon lies under 5 eV.", "At 633 nm, depending on the polarisation, it reflects 39% along a, 36% along b and 41% along c, a contrast of 4 points by the unrounded values.", "The absorption of a small sphere of it in water has no strong, clear peak between 0.5 and 5 eV, but rises to 56 μm² per μm³ by 5 eV. The sphere's plasmon needs ε₁ near −3.5 and a small ε₂.", "From 4.39 eV to 6.52 eV, ε₁ is negative for one polarisation and positive for another, and that is the widest of several such stretches. But to count as hyperbolic it has to be larger in size than ε₂ in both, and no such range is 0.05 eV wide. Within that stretch it comes nearest at 6.15 eV, where ε is −0.88 + 8.1i along a, 0.86 + 7.5i along b and 0.09 + 7.2i along c."]}, "run_times": {"this_property": ["r²SCAN single point with independent-particle optics (14 atoms, 320 k-points, 160-point k-mesh for the optics, 154 bands, k·p interpolation between the k-points): 42 s on 16 vCPUs (AMD EPYC)."]}}